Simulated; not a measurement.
{"formula": "CuIn3", "space_group": "P2_1/m", "property": "plasma frequency and Fermi velocity", "method": {"name": "r²SCAN", "program": "The DFT code and BoltzTraP2 26.3.1", "known_error": "In our tests on 28 metals, its plasma frequencies missed the measured ones by 13% in the median and were mostly too high, most of all in the magnets Fe and FeSn, at 1.7 and 2.6 times the measured."}, "notes": ["BoltzTraP2 interpolated the bands from 2460 irreducible k-points. The sums over the Fermi surface are at 300 K, without spin–orbit coupling. The plasma frequency is Drude's, unscreened. All electrons are taken to have one mean free path λ, which isn't calculated. Correlations that make electrons heavier are left out."], "caution": "The crystal's structure or ground state is in some doubt; see the notes after the results.", "values": {"plasma_frequency_eV": 7.67, "rms_fermi_velocity_1e5_m_per_s": 10.9, "resistivity_times_mean_free_path_1e-16_ohm_m2": 9.91, "lowest_plasma_frequency_eV": 6.73, "highest_plasma_frequency_eV": 8.45, "resistivity_times_mean_free_path_along_best_axis_1e-16_ohm_m2": 8.42, "resistivity_times_mean_free_path_along_worst_axis_1e-16_ohm_m2": 11.9}, "structure": {"cell": {"a": 4.27, "b": 7.928, "c": 5.495, "beta": 111.97}, "sites": [["Cu", "2e", 0.2168, 0.25, 0.4407], ["In", "2e", 0.9485, 0.25, 0.8891], ["In", "4f", 0.3558, 0.5483, 0.7109]], "relaxed_in": "r²SCAN", "starting_structure": "a calculated one from the Alexandria database"}, "ground_state": {"method": "r²SCAN", "program": "dft", "energy_above_hull_meV_per_atom": 75, "magnetic_order": "none"}, "notes_on_the_results": {"notes": ["The plasma frequency is 8.45 eV at 5° from the normal to the ab plane, 7.74 at 5° from a and 6.73 along b, with a root mean square of 7.67. On their own k-mesh, these sums have 0.41 states per eV and atom at the Fermi level.", "The resistivity times λ is 8.42 × 10⁻¹⁶ Ω m² at 5° from the normal to the ab plane, 9.99 at 5° from a and 11.9 along b, with a harmonic mean of 9.91.", "The remaining notes are on the crystal's structure and ground state.", "Learned potentials relaxed some other structures of this formula and put them higher, and DFT didn't calculate them, so one may still be lower."]}, "run_times": {"this_property": ["r²SCAN single point with band energies, 8 runs (8 atoms, 280 k-points): from 9 s (bands at 138 k-points) to 26 s (bands at 1,230 k-points) on 16 vCPUs (AMD EPYC), summing to 2.3 min.", "BoltzTraP2, band interpolation and Boltzmann transport, 4 runs (8 atoms, 7 bands): from 15 s (138 irreducible k-points) to 32 s (2,460 irreducible k-points) on 4 vCPUs (Intel Xeon), summing to 82 s.", "Together these used 42 vCPU-minutes."]}}